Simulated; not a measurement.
{"formula": "Ca2InIrO6", "space_group": "P2_1/c", "property": "magnetic ordering temperature, exchange couplings and magnons", "method": {"name": "r²SCAN fit to collinear orders' energies, with a classical Monte Carlo", "program": "The DFT code and UppASD 6.0.2", "known_error": "On insulators in our tests, it came within a quarter of the measured ordering temperature for 8 of 17, and was mostly too high."}, "notes": ["These values belong to the calculated collinear order, which may well not be the real one, and another order would have others.", "The couplings are from the energies of collinear orders, with the relaxed crystal held. 17 runs were made, in cells of up to 40 atoms. The k-meshes have 36 to 72 points.", "The Curie–Weiss temperature is much rougher than an ordering temperature, and can have the wrong sign where couplings compete.", "A coupling's neighbours are the number of such pairs that an atom of its first site has, on average.", "With the same couplings, quantum spins S would have mean-field and Curie–Weiss temperatures (S + 1)/S times as large as these classical ones.", "The values leave out spin–orbit coupling.", "The remaining notes are on the crystal's structure and ground state.", "The magnetic orders were compared without spin–orbit coupling, which is strong on Ir, and can change which is lowest.", "r²SCAN can choose the wrong magnetic order, or give one to a crystal that really has none."], "caution": "Some of these results are doubtful; see the notes after them.", "structure": {"cell": {"a": 5.457, "b": 5.712, "c": 9.507, "beta": 124.29}, "sites": [["Ca", "4e", 0.2641, 0.0592, 0.7499], ["In", "2a", 0, 0, 0], ["Ir", "2d", 0.5, 0, 0.5], ["O", "4e", 0.1519, 0.0471, 0.2603], ["O", "4e", 0.2625, 0.6846, 0.0497], ["O", "4e", 0.3773, 0.2098, 0.0622]], "relaxed_in": "r²SCAN", "starting_structure": "a calculated one from the Alexandria database"}, "values": {"neel_temperature_K": null, "mean_field_temperature_K": null, "curie_weiss_temperature_K": -65, "model_keeps_the_order": null, "magnon_bandwidth_meV": null, "mean_spins_with_what_they_induce_μB": {"Ir": 2.0}, "chief_couplings": [{"pair": "Ir–Ir", "distance_Å": 5.46, "neighbours": 2, "spins": "opposed", "J_meV": -2.36}, {"pair": "Ir–Ir", "distance_Å": 5.55, "neighbours": 4, "spins": "half opposed", "J_meV": -1.41}, {"pair": "Ir–Ir", "distance_Å": 5.59, "neighbours": 4, "spins": "half opposed", "J_meV": -0.75}, {"pair": "Ir–Ir", "distance_Å": 5.71, "neighbours": 2, "spins": "opposed", "J_meV": -1.21}, {"pair": "Ir–Ir", "distance_Å": 7.9, "neighbours": 2, "spins": "parallel", "J_meV": -0.45}]}, "ground_state": {"method": "r²SCAN", "program": "dft", "energy_above_hull_meV_per_atom": 36, "magnetic_order": "antiferromagnetic"}, "notes_on_the_results": {"notes": ["They are fitted to E = −Σ J e·e over pairs of unit vectors, so a positive J favours parallel spins. There are 6 couplings, out to 7.9 Å, which take in those of longer bonds. Of the couplings, 1 is too small to tell from none, and taken as none. The fit misses the energies by 0.21 meV per spin, where those energies span 12 meV per spin. So large a misfit could hide weak couplings that matter, so the results are rough.", "All of one atom's couplings add up to: Ir +6.25 meV. In such a sum each counts as positive where it favours this order. In the model, parallel spins lie 11 meV per spin above this order, with the structure held.", "Cooled in UppASD, the model ends in a spiral or canted state, 0.29 meV per spin below this order. That gain is 8.4% of the cooled state's energy. In that state the Ir–Ir pairs at 5.55 Å that are parallel in this order have a mean cosine of −0.43, and the Ir–Ir pairs at 5.59 Å that are opposed in this order have a mean cosine of +0.43. The gain is under twice what the fit misses its own energies by, so it doesn't show which state is really lower.", "In a classical Monte Carlo (UppASD) the cooled state orders at 11 K, against 26 K in mean field. Since that state isn't the collinear order that was calculated, neither of its temperatures is given as a value.", "The remaining notes are on the crystal's structure and ground state.", "The ground state's band edges weren't searched for again with spin–orbit coupling, so its gap with that may be too wide.", "Without a U, the gap in r²SCAN of a compound with moments on an open d shell can be several times too narrow.", "By the formula's charges, its Ir has four 5d electrons, and in an octahedron spin–orbit coupling usually leaves such an ion with no moment (J = 0). So the real crystal may well have no moments on Ir, and no order of them. In our tests K₂OsBr₆ and Ba₂YIrO₆ kept their moments even with the coupling, though both are really non-magnetic (Warzanowski et al., doi:10.1103/PhysRevB.108.125120, 2023; and Hammerath et al., arXiv:1707.06027, 2017)."]}, "run_times": {"this_property": ["r²SCAN single point, 17 runs (spin-polarised): from 14 s (20 atoms, 72 k-points) to 38 s (40 atoms, 48 k-points) on 16 vCPUs (AMD EPYC), summing to 6.7 min.", "UppASD, classical Heisenberg Monte Carlo temperature scan with the model's ground state (4 spins and 28 couplings per cell, supercells of some thousands of spins): 56 s on 16 vCPUs (AMD EPYC).", "Together these used 2.0 vCPU-hours."]}}